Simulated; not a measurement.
{"formula": "K9Y3Si12O32F2", "space_group": "P-1", "property": "Bader charges", "method": {"name": "r²SCAN, with Bader's analysis of the density", "program": "our DFT code", "known_error": "In our tests on over 100 crystals, our DFT code's and VASP's mean charges of an element differed by 0.01 e in the median, and by about 0.3 e at most, in perchlorates, where our DFT code's match a calculation with all the electrons."}, "notes": ["Sites are numbered by element in the order of the structure's list, and are given only where an element's atoms differ by 0.05 e or more.", "A Bader charge is not an oxidation state: in a salt it's usually smaller, and in an alloy it also counts how the atoms share the space.", "Our own script averages the atoms' charges, and gives any maximum of the density on a bond between two like atoms of a non-metal or metalloid to those atoms.", "The remaining notes are on the crystal's structure and ground state.", "The gap in r²SCAN is typically 20 to 30% too narrow, by our tests."], "values": {"mean_charges_e": {"K": 0.88, "Y": 2.33, "Si": 3.33, "O": -1.66, "F": -0.88}, "charges_of_unlike_sites_e": {"O1": -1.61, "O2": -1.7, "O3": -1.61, "O4": -1.62, "O5": -1.7, "O6": -1.71, "O7": -1.69, "O8": -1.71, "O9": -1.7, "O10": -1.62, "O11": -1.62, "O12": -1.62, "O13": -1.62, "O14": -1.62, "O15": -1.7, "O16": -1.7}, "mean_basin_volumes_Å3": {"K": 20.3, "Y": 12.6, "Si": 2.8, "O": 17.4, "F": 20.4}}, "structure": {"cell": {"a": 6.841, "b": 11.37, "c": 11.392, "alpha": 87.68, "beta": 89.88, "gamma": 80.53}, "sites": [["K", "1a", 0, 0, 0], ["K", "2i", 0.2283, 0.3866, 0.9819], ["K", "2i", 0.3275, 0.1956, 0.2232], ["K", "2i", 0.3368, 0.1541, 0.7861], ["K", "2i", 0.4802, 0.6699, 0.4879], ["Y", "1f", 0.5, 0, 0.5], ["Y", "2i", 0.0123, 0.5118, 0.6623], ["Si", "2i", 0.0574, 0.2322, 0.5107], ["Si", "2i", 0.1555, 0.9099, 0.3027], ["Si", "2i", 0.164, 0.8639, 0.6902], ["Si", "2i", 0.1894, 0.6952, 0.1614], ["Si", "2i", 0.2153, 0.665, 0.8807], ["Si", "2i", 0.4848, 0.4864, 0.2594], ["O", "2i", 0.0009, 0.6491, 0.2166], ["O", "2i", 0.0078, 0.7923, 0.6259], ["O", "2i", 0.0323, 0.3757, 0.5152], ["O", "2i", 0.0402, 0.6026, 0.8359], ["O", "2i", 0.0457, 0.9945, 0.7273], ["O", "2i", 0.1124, 0.8146, 0.4055], ["O", "2i", 0.192, 0.8372, 0.1805], ["O", "2i", 0.2012, 0.6807, 0.0208], ["O", "2i", 0.2215, 0.7965, 0.8187], ["O", "2i", 0.2734, 0.162, 0.5415], ["O", "2i", 0.31, 0.4253, 0.3144], ["O", "2i", 0.336, 0.5121, 0.6513], ["O", "2i", 0.3418, 0.9692, 0.3328], ["O", "2i", 0.3565, 0.8743, 0.6165], ["O", "2i", 0.4027, 0.6269, 0.2156], ["O", "2i", 0.4347, 0.5829, 0.8617], ["F", "2i", 0.2465, 0.1597, 0.0047]], "relaxed_in": "r²SCAN", "starting_structure": "a measured one from the Crystallography Open Database"}, "ground_state": {"method": "r²SCAN", "program": "our DFT code", "energy_above_hull_meV_per_atom": 0, "magnetic_order": "none"}, "notes_on_the_results": {"notes": ["The basins leave out 2% of the cell, where the density is under 0.001 electrons per bohr³."]}, "run_times": {"this_property": ["Our DFT code, r²SCAN single point with Bader charges (58 atoms, 54 k-points): 55 s on 16 vCPUs (AMD EPYC)."]}}